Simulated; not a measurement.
{"formula": "Mg2GeSiN4", "space_group": "Pmn2_1", "property": "effective masses", "method": {"name": "r²SCAN without spin–orbit coupling or phonons, as the bare bands' conductivity masses, averaged over each edge's carriers at 300 K", "program": "The DFT code and BoltzTraP2 26.3.1", "known_error": "In our tests against HSE06 with spin–orbit coupling, r²SCAN's mean masses were 8% off for the electrons of 12 semiconductors and 13% off for the holes of nine, which were mostly too light."}, "notes": ["A carrier's mass is the harmonic mean over directions.", "The distance to the next band is the least at one k-point, among the states within 0.1 eV of the edge.", "Values are capped at 50 mₑ. A heavier mass is only rough, and the interpolation's noise can make it far too light.", "The remaining notes are on the crystal's structure and ground state.", "The gap in r²SCAN is typically 20 to 30% too narrow, by our tests."], "values": {"electron_mass_mₑ": 0.31, "electron_masses_by_direction_mₑ": {"along a": 0.23, "along b": 0.37, "along c": 0.4}, "electron_density_of_states_mass_mₑ": 0.32, "effective_density_of_conduction_states_at_300_K_per_cm3": 4.5e+18, "conduction_bottom_at": "Γ", "distance_to_the_next_conduction_band_eV": 1.61, "hole_mass_mₑ": 1.6, "hole_masses_by_direction_mₑ": {"along a": 0.62, "along c": 4.3, "along b": "over 50"}, "hole_density_of_states_mass_mₑ": 4.5, "effective_density_of_valence_states_at_300_K_per_cm3": 2.4e+20, "valence_top_at": "Γ", "distance_to_the_next_valence_band_eV": 0.15}, "structure": {"cell": {"a": 6.137, "b": 5.701, "c": 5.083}, "sites": [["Mg", "4b", 0.2497, 0.1688, 0], ["Ge", "2a", 0, 0.3494, 0.4904], ["Si", "2a", 0, 0.6569, 0.99], ["N", "2a", 0, 0.377, 0.1261], ["N", "2a", 0, 0.6393, 0.6488], ["N", "4b", 0.2395, 0.8121, 0.0858]], "relaxed_in": "r²SCAN", "starting_structure": "a calculated one from the Alexandria database"}, "ground_state": {"method": "r²SCAN", "program": "dft", "energy_above_hull_meV_per_atom": 55, "magnetic_order": "none"}, "notes_on_the_results": {"notes": ["Holes, whose edge lies at Γ: 0.62 mₑ along a, 4.26 along c and 190 along b, with a harmonic mean of 1.61. Their density-of-states mass, with all bands and valleys, is 4.52 mₑ. At the edge's own wavevector, the next band lies 0.23 eV lower. Among the states within 0.1 eV of the edge, that vertical distance falls to about 0.15 eV."]}, "run_times": {"this_property": ["r²SCAN single point with band energies, 2 runs (16 atoms, 54 k-points): 7 s (bands at 1 k-point) and 18 s (bands at 63 k-points) on 4 vCPUs (AMD EPYC).", "r²SCAN single point with band energies, 5 runs (16 atoms, 54 k-points): from 12 s (bands at 107 k-points) to 38 s (bands at 320 k-points) on 16 vCPUs, summing to 2.4 min.", "BoltzTraP2, band interpolation and Boltzmann transport (16 atoms, 3 bands, 562 irreducible k-points): 36 s on 4 vCPUs (AMD EPYC).", "Together these used 42 vCPU-minutes."]}}